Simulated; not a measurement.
{"formula": "Ni5CuAl6", "space_group": "Cmmm", "property": "electric field gradients and quadrupole couplings", "method": {"name": "r²SCAN", "program": "our DFT code", "known_error": "In our tests on 74 crystals, 83 quadrupole couplings of various elements lay typically 10% from the measured ones, and within 25% four times in five, though small ones can be far off."}, "notes": ["The gradients are for atoms at rest. Vzz is the tensor's principal value of largest size. A coupling is the size of eQVzz/h, for the isotope's tabulated quadrupole moment Q (Stone, IAEA, INDC(NDS)-0833, 2021). A site's number counts its element's sites in the structure's order."], "caution": "Some of these results are doubtful; see the notes after them.", "structure": {"cell": {"a": 4.066, "b": 12.213, "c": 5.754}, "sites": [["Ni", "2a", 0, 0, 0], ["Ni", "4i", 0, 0.3345, 0], ["Ni", "4j", 0, 0.3325, 0.5], ["Cu", "2d", 0, 0, 0.5], ["Al", "4l", 0, 0.5, 0.2458], ["Al", "8n", 0, 0.1686, 0.2473]], "relaxed_in": "r²SCAN", "starting_structure": "a calculated one from the Alexandria database"}, "values": {"sites": {"Ni1": {"Vzz_1e21_V_per_m2": 0.82, "asymmetry": 0.03, "isotope": "61Ni", "quadrupole_coupling_size_MHz": 3.22, "highest_NQR_line_MHz": 1.61}, "Ni2": {"Vzz_1e21_V_per_m2": -0.3, "asymmetry": 0.19, "isotope": "61Ni", "quadrupole_coupling_size_MHz": 1.19, "highest_NQR_line_MHz": 0.601}, "Ni3": {"Vzz_1e21_V_per_m2": null}, "Cu": {"Vzz_1e21_V_per_m2": -0.1, "asymmetry": 0.66, "Vzz_axis": "along c", "isotope": "63Cu", "quadrupole_coupling_size_MHz": 0.513, "highest_NQR_line_MHz": 0.274}, "Al1": {"Vzz_1e21_V_per_m2": -0.45, "asymmetry": 0.53, "isotope": "27Al", "quadrupole_coupling_size_MHz": 1.59, "highest_NQR_line_MHz": 0.454}, "Al2": {"Vzz_1e21_V_per_m2": 0.5, "asymmetry": 0.24, "isotope": "27Al", "quadrupole_coupling_size_MHz": 1.77, "highest_NQR_line_MHz": 0.526}}}, "ground_state": {"method": "r²SCAN", "program": "our DFT code", "energy_above_hull_meV_per_atom": 6, "magnetic_order": "none"}, "notes_on_the_results": {"notes": ["In 10²¹ V/m², Vzz comes out as −0.22 (asymmetry 0.14) at Ni3. That isn't given as a value, since it changes much with the k-points.", "At Cu, a coarser mesh of k-points changes the gradient by 34%.", "By Löwdin's projections, Cu's d orbitals hold 9.71 electrons, and dxy + dx²−y² − (dxz + dyz)/2 − dz² is 0.00, with z along the axis of Vzz. These counts move charge from anions to cations, so they compare only between sites with like neighbours, and to about 0.03 electron. A positive imbalance makes Vzz more positive, but uneven p orbitals, which aren't counted, often outweigh it.", "The gradient at Ni1 and Ni2 is less sure than the known error says. In our repeats of gradients over 0.3 × 10²¹ V/m² that passed our other checks, our DFT code's and VASP's sizes differed by over a quarter at 17 of 48 sites of Ni and 12 of 44 of Ir, against 4% of all others.", "At Ni1, Ni2, Al1 and Al2, a coarser mesh of k-points may change the gradient by up to a quarter, or by 0.04 × 10²¹ V/m² where it is small."]}, "run_times": {"this_property": ["Our DFT code, r²SCAN single point with electric field gradients (12 atoms, 1,344 k-points): 20 s on 16 vCPUs (AMD EPYC).", "Our DFT code, r²SCAN single point with electric field gradients (12 atoms, 576 k-points): 33 s on 4 vCPUs (AMD EPYC).", "Our DFT code, r²SCAN single point (12 atoms, 576 k-points): 47 s on 4 vCPUs (AMD EPYC).", "Together these used 11 vCPU-minutes."]}}